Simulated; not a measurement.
{"formula": "InGaS3", "space_group": "Cmc2_1", "property": "Seebeck coefficient against doping and temperature", "of": {"carriers": "electrons"}, "method": {"name": "Boltzmann equation at a constant relaxation time, on HSE06's bands with spin–orbit coupling, as our own script fitted them to its levels and r²SCAN's", "program": "The DFT code and BoltzTraP2 26.3.1", "known_error": "In our only tests with gaps over 1 eV in r²SCAN, on three oxides and TiCoSb, whose gaps reach 2.2 eV, it fell short of all 14 measured coefficients, typically by a third. Our checks add no k-points between the lines that a note describes, so a value can occasionally be off by several times what they show, above all where many bands cross near an edge, as in a supercell."}, "notes": ["Each mass is that of one parabolic band with as many electrons and the same conductivity or Seebeck coefficient.", "The values without an axis are for grains of all orientations side by side.", "While one sign of carrier conducts, the coefficient depends on how the relaxation time changes with energy, and not on its length. The second set of values has scattering in proportion to the density of states, which in doped crystals missed measurements by more, nearly always falling short, and sometimes had the wrong sign.", "Doping only moves the Fermi level in the static crystal's bands, which is crude at 10²¹ per cm³. Phonon drag and polarons are left out, and whether the crystal can be so doped or so heated isn't calculated.", "The remaining notes are on the crystal's structure and ground state.", "The gap in r²SCAN+rVV10 is typically 20 to 30% too narrow, by our tests."], "caution": "Some of these results are doubtful; see the notes after them.", "structure": {"cell": {"a": 3.763, "b": 19.235, "c": 6.157}, "sites": [["In", "4a", 0, 0.1667, 0], ["Ga", "4a", 0, 0.3856, 0.0555], ["S", "4a", 0, 0.0646, 0.7064], ["S", "4a", 0, 0.2797, 0.2402], ["S", "4a", 0, 0.3969, 0.6948]], "relaxed_in": "r²SCAN+rVV10", "starting_structure": "a calculated one from the Materials Project"}, "values": {"net_doping_per_cm3": [1e+18, 1e+19, 1e+20, 1e+21], "seebeck_coefficient_microvolt_per_K": {"300 K": [-313, -136, -36, null], "600 K": [-406, -217, -85, null], "900 K": [-482, -290, -147, -110]}, "seebeck_coefficient_with_scattering_by_density_of_states_microvolt_per_K": {"300 K": [-263, -94, 0, null], "600 K": [-347, -158, -11, null], "900 K": [-404, -210, -43, 62]}, "seebeck_coefficient_by_axis_microvolt_per_K": {"a": {"300 K": [-313, -137, -41, null], "600 K": [-410, -222, -100, null], "900 K": [-496, -306, -170, -118]}, "b": {"300 K": [-313, -136, -35, null], "600 K": [-405, -215, -74, null], "900 K": [-471, -278, -122, -66]}, "c": {"300 K": [-312, -135, -29, null], "600 K": [-402, -212, -74, null], "900 K": [-475, -283, -140, -124]}}, "conductivity_over_relaxation_time_1e18_per_ohm_m_s": {"300 K": [0.11, 1.0, 7.4, null], "600 K": [0.097, 0.93, 6.7, null], "900 K": [0.077, 0.74, 5.5, 25]}, "conductivity_over_relaxation_time_by_axis_1e18_per_ohm_m_s": {"a": {"300 K": [0.12, 1.1, 8.7, null], "600 K": [0.11, 1.0, 8.1, null], "900 K": [0.09, 0.87, 7.0, 40]}, "b": {"300 K": [0.1, 0.95, 6.9, null], "600 K": [0.089, 0.85, 6.0, null], "900 K": [0.069, 0.67, 4.7, 14]}, "c": {"300 K": [0.11, 1.0, 6.7, null], "600 K": [0.093, 0.89, 5.9, null], "900 K": [0.072, 0.69, 4.9, 22]}}, "fermi_level_above_the_conduction_band_bottom_eV": {"300 K": [-0.03, 0.06, 0.26, null], "600 K": [-0.11, 0.02, 0.24, null], "900 K": [-0.24, -0.05, 0.18, 0.47]}, "conductivity_mass_in_electron_masses": {"300 K": [0.26, 0.27, 0.38, null], "600 K": [0.29, 0.3, 0.42, null], "900 K": [0.37, 0.38, 0.51, 1.1]}, "seebeck_mass_in_electron_masses": {"300 K": [0.24, 0.25, 0.26, null], "600 K": [0.25, 0.26, 0.32, null], "900 K": [0.31, 0.31, 0.43, 1.3]}, "highest_power_factor_over_relaxation_time_1e10_W_per_m_K2_s": {"300 K": 5.8, "600 K": 18, "900 K": 31}, "doping_at_that_power_factor_per_cm3": {"300 K": 7e+20, "600 K": 1e+21, "900 K": 1e+21}, "seebeck_coefficient_at_that_power_factor_microvolt_per_K": {"300 K": -49, "600 K": -82, "900 K": -110}, "with_a_coefficient_of_at_least_100_microvolt_per_K": {"highest_power_factor_over_relaxation_time_1e10_W_per_m_K2_s": {"300 K": 1.9, "600 K": 5.0}, "doping_at_that_power_factor_per_cm3": {"300 K": 1e+19, "600 K": 3e+19}, "seebeck_coefficient_at_that_power_factor_microvolt_per_K": {"300 K": -138, "600 K": -141}}, "gap_of_these_bands_eV": 2.76}, "ground_state": {"method": "r²SCAN+rVV10", "program": "dft", "energy_above_hull_meV_per_atom": 0, "magnetic_order": "none"}, "notes_on_the_results": {"notes": ["The bands are r²SCAN's, corrected by a fit to HSE06's own levels at 42 k-points. Near the edges the fit misses a point that is left out of it by about 6 meV, on average.", "The bands have a gap of 2.76 eV, against a gap of 2.27 eV in r²SCAN with spin–orbit coupling.", "Within 0.3 eV of their bottom, the conduction bands have minima at Γ (one valley).", "The sums count the calculated bands' states within 1.2 eV of the band edges, with BoltzTraP2's limit on the Fermi function's argument (fd._FD_XMAX) set to 60. For the second set, our script finds the mean squared velocity at each energy in bins of 0.005 meV, on up to eight randomly shifted k-meshes.", "BoltzTraP2 interpolated the bands from 592 k-points that symmetry leaves distinct, and misses further points near the edges by about 2 meV. The crystal's lattice planes lie up to 9.6 Å apart, so each k-point near a band edge was put on a line of 16 across the zone, at right angles to those planes. As a check, the sums were repeated with lines of half as many, and with a Fourier series that is smoother from one line to the next, each time with other random shifts. That changes the given tables of Seebeck coefficients and conductivities by 1% or less, with a coefficient's size taken as at least 86 μV/K and at most 500.", "A null Seebeck coefficient at one doping is where the Fermi level would lie over 0.5 eV beyond the gap, which wasn't calculated.", "The highest power factor is sought among the dopings of 10¹⁷ to 10²¹ per cm³ that give the coefficient the carriers' own sign, and leave the Fermi level within 0.5 eV of the gap. At 600 and 900 K it is still rising at one of those limits. At 300 and 600 K its coefficient is under 100 μV/K in size, so the carriers' own conduction of heat would leave a poor thermoelectric."]}, "run_times": {"this_property": ["r²SCAN single point, 2 runs (10 atoms): 9 s (40 k-points) and 22 s (200 k-points) on 4 vCPUs (AMD EPYC).", "r²SCAN single point with band energies, 2 runs (10 atoms, 40 k-points): 12 s (bands at 14 k-points) and 25 s (bands at 63 k-points) on 4 vCPUs (AMD EPYC).", "r²SCAN+SOC single point with band energies, 9 runs (10 atoms, 40 k-points): from 11 s (bands at 12 k-points) to 2.6 min (bands at 130 k-points) on 16 vCPUs, summing to 9.1 min.", "r²SCAN+SOC single point with band energies (10 atoms, 40 k-points, bands at 4 k-points): 25 s on 4 vCPUs (AMD EPYC).", "Gaussian-process model of a hybrid's correction to the bands, 3 runs: 1 to 3 s each on 4 vCPUs (AMD EPYC), summing to 6 s.", "HSE06+SOC single point with band energies, 2 runs (10 atoms, 36 k-points, light settings): 2.9 min (bands at 12 k-points) and 4.2 min (bands at 18 k-points) on 16 vCPUs (AMD EPYC).", "BoltzTraP2, band interpolation and Boltzmann transport, 3 runs (10 atoms, 20 bands): from 27 s to 29 s (both of those: 592 irreducible k-points) on 4 vCPUs (AMD EPYC), summing to 85 s.", "BoltzTraP2, band interpolation and search for valleys (10 atoms, 20 bands, 209 irreducible k-points): 7 s on 4 vCPUs (AMD EPYC).", "Together these used 4.5 vCPU-hours."]}}